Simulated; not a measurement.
{"formula": "CsAgZnCl4", "space_group": "P2_1/m", "property": "Bader charges", "method": {"name": "r²SCAN+rVV10, with Bader's analysis of the density", "program": "our DFT code", "known_error": "In our tests on over 100 crystals, our DFT code's and VASP's mean charges of an element differed by 0.01 e in the median, and by about 0.3 e at most, in perchlorates, where our DFT code's match a calculation with all the electrons."}, "notes": ["Sites are numbered by element in the order of the structure's list, and are given only where an element's atoms differ by 0.05 e or more.", "A Bader charge is not an oxidation state: in a salt it's usually smaller, and in an alloy it also counts how the atoms share the space.", "Our own script averages the atoms' charges, and gives any maximum of the density on a bond between two like atoms of a non-metal or metalloid to those atoms.", "The remaining notes are on the crystal's structure and ground state.", "r²SCAN+rVV10 puts Cu's and Ag's filled d levels too high, so such a compound's gap is typically 1 to 2 eV too narrow, and can close."], "structure": {"cell": {"a": 5.999, "b": 7.106, "c": 9.524, "beta": 111.19}, "sites": [["Cs", "2e", 0.1739, 0.25, 0.4072], ["Ag", "2e", 0.3518, 0.25, 0.9863], ["Zn", "2e", 0.6709, 0.25, 0.8047], ["Cl", "2e", 0.7953, 0.25, 0.6099], ["Cl", "2e", 0.9577, 0.25, 0.0324], ["Cl", "4f", 0.418, -0.0001, 0.7827]], "relaxed_in": "r²SCAN+rVV10", "starting_structure": "a calculated one from the Alexandria database"}, "values": {"mean_charges_e": {"Cs": 0.88, "Ag": 0.61, "Zn": 1.15, "Cl": -0.66}, "charges_of_unlike_sites_e": {"Cl1": -0.71, "Cl2": -0.64, "Cl3": -0.65}, "mean_basin_volumes_Å3": {"Cs": 37.2, "Ag": 20.4, "Zn": 11.8, "Cl": 30.0}}, "ground_state": {"method": "r²SCAN+rVV10", "program": "our DFT code", "energy_above_hull_meV_per_atom": 19, "magnetic_order": "none"}, "run_times": {"this_property": ["Our DFT code, r²SCAN+rVV10 single point with Bader charges (14 atoms, 112 k-points): 14 s on 16 vCPUs (Intel Xeon)."]}}